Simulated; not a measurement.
{"formula": "NbCoAuZn", "space_group": "P4mm", "property": "Bader charges", "method": {"name": "r²SCAN, with Bader's analysis of the density", "program": "our DFT code", "known_error": "In our tests on over 100 crystals, our DFT code's and VASP's mean charges of an element differed by 0.01 e in the median, and by about 0.3 e at most, in perchlorates, where our DFT code's match a calculation with all the electrons."}, "notes": ["A Bader charge is not an oxidation state: in a salt it's usually smaller, and in an alloy it also counts how the atoms share the space.", "Our own script averages the atoms' charges, and gives any maximum of the density on a bond between two like atoms of a non-metal or metalloid to those atoms.", "Electrons between the atoms, as in an electride, count as an atom's unless the density has a maximum there.", "The values leave out spin–orbit coupling.", "The remaining notes are on the crystal's structure and ground state.", "r²SCAN puts the magnetic metals Cr, Fe and Co too low in energy beside many of their compounds, so one that has been made can seem unstable, most of all where that element is among its competing phases.", "r²SCAN can give a metal moments that are too large, or that the real one lacks, and can choose the wrong order."], "values": {"mean_charges_e": {"Nb": 0.94, "Co": -0.46, "Au": -0.74, "Zn": 0.26}, "mean_basin_volumes_Å3": {"Nb": 14.4, "Co": 13.3, "Au": 19.8, "Zn": 11.9}}, "structure": {"cell": {"a": 2.886, "c": 7.124}, "sites": [["Nb", "1a", 0, 0, 0], ["Co", "1b", 0.5, 0.5, 0.2345], ["Au", "1b", 0.5, 0.5, 0.6984], ["Zn", "1a", 0, 0, 0.4369]], "relaxed_in": "r²SCAN", "starting_structure": "a calculated one from the Alexandria database"}, "ground_state": {"method": "r²SCAN", "program": "our DFT code", "energy_above_hull_meV_per_atom": 38, "magnetic_order": "antiferromagnetic"}, "run_times": {"this_property": ["Our DFT code, r²SCAN single point with Bader charges (8 atoms, 2,048 k-points, spin-polarised): 65 s on 16 vCPUs (AMD EPYC)."]}}